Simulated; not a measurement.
{"formula": "La12Cu5Ga", "space_group": "Immm", "property": "plasma frequency and Fermi velocity", "method": {"name": "r²SCAN", "program": "The DFT code and BoltzTraP2 26.3.1", "known_error": "In our tests on 28 metals, its plasma frequencies missed the measured ones by 13% in the median and were mostly too high, most of all in the magnets Fe and FeSn, at 1.7 and 2.6 times the measured."}, "notes": ["BoltzTraP2 interpolated the bands from 1245 irreducible k-points. The sums over the Fermi surface are at 300 K, without spin–orbit coupling. The plasma frequency is Drude's, unscreened. All electrons are taken to have one mean free path λ, which isn't calculated. Correlations that make electrons heavier are left out."], "values": {"plasma_frequency_eV": 2.05, "rms_fermi_velocity_1e5_m_per_s": 1.91, "resistivity_times_mean_free_path_1e-16_ohm_m2": 24.5, "lowest_plasma_frequency_eV": 1.84, "highest_plasma_frequency_eV": 2.38, "resistivity_times_mean_free_path_along_best_axis_1e-16_ohm_m2": 19.2, "resistivity_times_mean_free_path_along_worst_axis_1e-16_ohm_m2": 29.1}, "structure": {"cell": {"a": 9.782, "b": 10.33, "c": 10.439}, "sites": [["La", "8l", 0, 0.1842, 0.2442], ["La", "8m", 0.3022, 0, 0.3322], ["La", "8n", 0.273, 0.1684, 0], ["Cu", "2a", 0, 0, 0], ["Cu", "4g", 0, 0.3483, 0], ["Cu", "4j", 0.5, 0, 0.1208], ["Ga", "2c", 0.5, 0.5, 0]], "relaxed_in": "r²SCAN", "starting_structure": "a calculated one from the Alexandria database"}, "ground_state": {"method": "r²SCAN", "program": "dft", "energy_above_hull_meV_per_atom": 46, "magnetic_order": "none"}, "notes_on_the_results": {"notes": ["The plasma frequency is 2.38 eV along a, 1.89 along c and 1.84 along b, with a root mean square of 2.05. On their own k-mesh, these sums have 1.30 states per eV and atom at the Fermi level.", "The resistivity times λ is 19.2 × 10⁻¹⁶ Ω m² along a, 27.8 along c and 29.1 along b, with a harmonic mean of 24.5."]}, "run_times": {"this_property": ["r²SCAN single point with band energies, 10 runs (18 atoms, 96 k-points): from 52 s (bands at 89 k-points) to 3.1 min (bands at 320 k-points) on 16 vCPUs, summing to 18 min.", "BoltzTraP2, band interpolation and Boltzmann transport, 5 runs (18 atoms, 13 bands): from 4 s (38 irreducible k-points) to 13 s (1,245 irreducible k-points) on 4 vCPUs (AMD EPYC), summing to 29 s.", "Together these used 4.7 vCPU-hours."]}}